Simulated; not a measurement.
{"formula": "LaZnZr2N4", "space_group": "Cmcm", "property": "plasma frequency and Fermi velocity", "method": {"name": "r²SCAN", "program": "The DFT code and BoltzTraP2 26.3.1", "known_error": "In our tests on 28 metals, its plasma frequencies missed the measured ones by 13% in the median and were mostly too high, most of all in the magnets Fe and FeSn, at 1.7 and 2.6 times the measured."}, "notes": ["BoltzTraP2 interpolated the bands from 190 irreducible k-points. The sums over the Fermi surface are at 300 K, without spin–orbit coupling. The plasma frequency is Drude's, unscreened. All electrons are taken to have one mean free path λ, which isn't calculated. Correlations that make electrons heavier are left out."], "structure": {"cell": {"a": 3.345, "b": 11.13, "c": 11.267}, "sites": [["La", "4c", 0, 0.1063, 0.25], ["Zn", "4c", 0, 0.8383, 0.25], ["Zr", "8f", 0, 0.3708, 0.046], ["N", "4a", 0, 0, 0], ["N", "4c", 0, 0.4363, 0.25], ["N", "8f", 0, 0.2695, 0.6111]], "relaxed_in": "r²SCAN", "starting_structure": "a calculated one from the Alexandria database"}, "values": {"plasma_frequency_eV": 2.74, "rms_fermi_velocity_1e5_m_per_s": 4.85, "resistivity_times_mean_free_path_1e-16_ohm_m2": 36.0, "lowest_plasma_frequency_eV": 1.41, "highest_plasma_frequency_eV": 4.28, "resistivity_times_mean_free_path_along_best_axis_1e-16_ohm_m2": 16.9, "resistivity_times_mean_free_path_along_worst_axis_1e-16_ohm_m2": 93.9}, "ground_state": {"method": "r²SCAN", "program": "dft", "energy_above_hull_meV_per_atom": 30, "magnetic_order": "none"}, "notes_on_the_results": {"notes": ["The plasma frequency is 4.28 eV along a, 1.46 along b and 1.41 along c, with a root mean square of 2.74. On their own k-mesh, these sums have 0.16 states per eV and atom at the Fermi level.", "The resistivity times λ is 16.9 × 10⁻¹⁶ Ω m² along a, 73.7 along c and 93.9 along b, with a harmonic mean of 36.0."]}, "run_times": {"this_property": ["r²SCAN single point with band energies, 3 runs (16 atoms, 240 k-points): from 13 s (bands at 90 k-points) to 24 s (bands at 320 k-points) on 16 vCPUs (AMD EPYC), summing to 54 s.", "BoltzTraP2, band interpolation and Boltzmann transport, 2 runs (16 atoms, 4 bands): 3 s (90 irreducible k-points) and 3 s (190 irreducible k-points) on 4 vCPUs (AMD EPYC).", "Together these used 15 vCPU-minutes."]}}